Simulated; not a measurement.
{"formula": "Cd(NO3)(OH)", "space_group": "P2_1/c", "property": "band gap", "method": {"name": "HSE06, without phonons or spin–orbit coupling, but for the values that name the coupling", "program": "dft", "known_error": "In our tests on crystals other than halides to which it gave 4 to 6 eV, HSE06 missed 14 measured band gaps by 0.4 eV on average, nearly always too narrow, and 28 edges of absorption by as much, either way."}, "notes": ["The nitrate ion also absorbs light near 4.1 eV, by an excitation within the ion, which a band gap leaves out (in water at 303 nm: Holliman et al., 2017, Sci. Rep. 7, 11105).", "HSE06's band edges were sought on its k-mesh, at points where the ground state's bands lie at or near their edges, and where its own levels pointed to a narrower gap. So a place that symmetry doesn't fix is usually taken from those bands, and is only rough.", "Coordinates of k are in the reciprocal axes of the conventional cell."], "structure": {"cell": {"a": 6.289, "b": 7.104, "c": 7.632, "beta": 113.18}, "sites": [["Cd", "4e", -0.0024, 0.1866, 0.1425], ["N", "4e", 0.4233, 0.643, 0.105], ["H", "4e", 0.2563, 0.1276, 0.9366], ["O", "4e", 0.088, 0.1236, 0.8864], ["O", "4e", 0.2305, 0.5738, 0.0845], ["O", "4e", 0.3949, 0.0692, 0.2835], ["O", "4e", 0.4265, 0.7141, 0.5089]], "relaxed_in": "r²SCAN", "starting_structure": "a guess, made by putting other elements into another crystal's structure, and relaxing or resizing it with learned potentials"}, "values": {"band_gap_eV": 5.12, "gap_type": "indirect", "valence_top_at": "near k = (0.33, 0.39, −0.39)", "conduction_bottom_at": "Γ", "least_direct_gap_eV": 5.18, "least_direct_gap_at": "Γ", "band_gap_with_spin_orbit_eV": 5.12}, "ground_state": {"method": "r²SCAN", "program": "dft", "energy_above_hull_meV_per_atom": 0, "band_gap_eV": 3.81, "magnetic_order": "none"}, "notes_on_the_results": {"notes": ["Spin–orbit coupling doesn't change the gap in r²SCAN on this structure, and so is taken not to change HSE06's."]}, "run_times": {"this_property": ["HSE06 single point with band energies (28 atoms, 20 k-points, bands at 11 k-points): 21 s on 16 vCPUs (AMD EPYC).", "r²SCAN+SOC single point with band energies (28 atoms, 36 k-points, with a search for the band edges over many further k-points): 26 s on 16 vCPUs (Intel Xeon).", "Together these used 13 vCPU-minutes.", "Of these, the runs added for a study of the band edges with spin–orbit coupling (methods run: r²SCAN+SOC) used 6.9 vCPU-minutes.", "A calculation may also rest on runs that weren't added for it."]}}